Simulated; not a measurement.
{"formula": "Sr2RhPdZn", "space_group": "Imm2", "property": "plasma frequency and Fermi velocity", "method": {"name": "r²SCAN", "program": "The DFT code and BoltzTraP2 26.3.1", "known_error": "In our tests on 28 metals, its plasma frequencies missed the measured ones by 13% in the median and were mostly too high, most of all in the magnets Fe and FeSn, at 1.7 and 2.6 times the measured."}, "notes": ["BoltzTraP2 interpolated the bands from 298 irreducible k-points. The sums over the Fermi surface are at 300 K, without spin–orbit coupling. The plasma frequency is Drude's, unscreened. All electrons are taken to have one mean free path λ, which isn't calculated. Correlations that make electrons heavier are left out."], "values": {"plasma_frequency_eV": 4.2, "rms_fermi_velocity_1e5_m_per_s": 6.66, "resistivity_times_mean_free_path_1e-16_ohm_m2": 19.1, "lowest_plasma_frequency_eV": 3.44, "highest_plasma_frequency_eV": 4.67, "resistivity_times_mean_free_path_along_best_axis_1e-16_ohm_m2": 15.6, "resistivity_times_mean_free_path_along_worst_axis_1e-16_ohm_m2": 25.4}, "structure": {"cell": {"a": 4.283, "b": 9.24, "c": 5.865}, "sites": [["Sr", "4d", 0, 0.3032, 0], ["Rh", "2a", 0, 0, 0.2453], ["Pd", "2a", 0, 0, 0.7481], ["Zn", "2b", 0, 0.5, 0.513]], "relaxed_in": "r²SCAN", "starting_structure": "a calculated one from the Open Quantum Materials Database"}, "ground_state": {"method": "r²SCAN", "program": "dft", "energy_above_hull_meV_per_atom": 0, "magnetic_order": "none"}, "notes_on_the_results": {"notes": ["The plasma frequency is 4.67 eV along a, 4.37 along c and 3.44 along b, with a root mean square of 4.20. On their own k-mesh, these sums have 0.35 states per eV and atom at the Fermi level.", "The resistivity times λ is 15.6 × 10⁻¹⁶ Ω m² along a, 18.6 along c and 25.4 along b, with a harmonic mean of 19.1."]}, "run_times": {"this_property": ["r²SCAN single point with band energies, 3 runs (5 atoms, 480 k-points): from 28 s (bands at 136 k-points) to 37 s (bands at 320 k-points) on 4 vCPUs (AMD EPYC), summing to 1.7 min.", "BoltzTraP2, band interpolation and Boltzmann transport, 2 runs (5 atoms, 3 bands): 6 s (136 irreducible k-points) and 6 s (298 irreducible k-points) on 4 vCPUs (Intel Xeon).", "Together these used 7.5 vCPU-minutes."]}}